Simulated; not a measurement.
{"formula": "Cs3SrPb2Cl9", "space_group": "P-3m1", "property": "relaxed structure and formation energy", "method": {"name": "r²SCAN+rVV10", "program": "dft"}, "notes": ["A learned potential took the relaxation's first steps, and DFT finished it. No distortion of lower symmetry was looked for, except any that an order of spins or orbitals brings, so the crystal may be unstable against one.", "The values with spin–orbit coupling rest on a further run, with no atom moved. All the others leave it out. In our tests on four compounds of Pb, formation energies lay 0.12 eV per atom below measured enthalpies on average without the coupling, and 0.03 below with it.", "The hull is built from a list of measured and predicted phases of these elements, in the same method. Most of those were relaxed by a learned potential and then loosely by DFT, which in a few left the potential's cell as it was.", "Without spin–orbit coupling, which lowers free atoms of Tl, Pb, Bi and Po, the cohesive energy is too high.", "A label such as Cs1 counts that element's sites, in the structure's order.", "The formation energy is relative to bcc Cs, fcc Sr (ferromagnetic in r²SCAN+rVV10, unlike the real metal; the moments lower that metal by about 8 meV per Sr atom), fcc Pb and Cl₂ molecules.", "Our list of phases has no other structure of this formula, so none was compared.", "Without spin–orbit coupling, the gap in r²SCAN+rVV10 of a halide of Tl or Pb is typically about 10% too narrow.", "With spin–orbit coupling a gap in r²SCAN+rVV10 is usually too narrow, so it needn't be nearer the real one than the gap without."], "values": {"formation_energy_eV_per_atom": -2.093, "energy_above_hull_meV_per_atom": 36, "cohesive_energy_eV_per_atom": 3.58, "band_gap_eV": 3.73, "gap_is_direct": true, "least_direct_gap_eV": 3.73, "density_g_per_cm3": 3.78, "volume_Å3_per_atom": 35.73, "magnetic_order": "none", "formation_energy_with_spin_orbit_eV_per_atom": -2.052, "band_gap_with_spin_orbit_eV": 2.74, "least_direct_gap_with_spin_orbit_eV": 2.74, "dimensions_of_bonding": 3, "is_polar": false, "nearest_neighbours_Å": {"Sr–Cl": 2.81, "Pb–Cl": 2.82, "Cs–Cl": 3.95}, "neighbours": {"Cs1": "12 Cl at 3.98 Å [CsCl₁₂ cuboctahedron]", "Cs2": "12 Cl (3 at 3.95, 6 at 3.98 and 3 at 4.02 Å) [CsCl₁₂ cuboctahedron]", "Sr": "6 Cl at 2.81 Å [SrCl₆ octahedron]", "Pb": "6 Cl at 2.82 Å [PbCl₆ octahedron]", "Cl1": "2 Pb at 2.82 Å (180° apart) and 4 Cs (2 at 3.95 and 2 at 3.98 Å)", "Cl2": "1 Sr at 2.81 Å, 1 Pb at 2.82 Å and 4 Cs (3 at 3.98 and 1 at 4.02 Å)"}, "lowest_mixture_of_other_formulas": [{"formula": "CsPb2Cl5", "space_group": "I4/mcm", "share_of_atoms": 0.419, "formation_energy_eV_per_atom": -1.71, "structure_is_from": "the Materials Project"}, {"formula": "Cs4PbCl6", "space_group": "R-3c", "share_of_atoms": 0.314, "formation_energy_eV_per_atom": -2.113, "structure_is_from": "the Materials Project"}, {"formula": "CsSr2Cl5", "space_group": "P2_1/c", "share_of_atoms": 0.267, "formation_energy_eV_per_atom": -2.806, "structure_is_by_analogy": true}], "energy_above_that_mixture_meV_per_atom": 36}, "structure": {"cell": {"a": 7.964, "c": 9.756}, "sites": [["Cs", "1a", 0, 0, 0], ["Cs", "2d", "1/3", "2/3", 0.329], ["Sr", "1b", 0, 0, 0.5], ["Pb", "2d", "1/3", "2/3", 0.8328], ["Cl", "3e", 0.5, 0, 0], ["Cl", "6i", 0.166, 0.834, 0.6667]], "relaxed_in": "r²SCAN+rVV10", "before_relaxation": {"source": "a calculated one from the Alexandria database", "space_group": "P-3m1", "cell": {"a": 8.106, "c": 9.934}, "sites": [["Cs", "1a", 0, 0, 0], ["Cs", "2d", "1/3", "2/3", 0.3311], ["Sr", "1b", 0, 0, 0.5], ["Pb", "2d", "1/3", "2/3", 0.8329], ["Cl", "3e", 0.5, 0, 0], ["Cl", "6i", 0.1663, 0.8337, 0.6661]]}}, "notes_on_the_results": {"notes": ["Through its 6 Cl, Sr shares corners with 6 Pb. Through its 6 Cl, Pb shares corners with 3 Sr and 3 Pb (Pb–Cl–Pb 180°). That count leaves out Cs.", "No moments survive from a start with parallel spins.", "The band gap is direct, at Γ."], "on_the_method": {"known_error": "On compounds with a large volume per atom in our tests, it missed measured formation enthalpies by 0.06 eV per atom and volumes by 1.7% on average. Its competing phases and elements may have used any of our builds. Put on one zero, their energies agreed within 0.13 meV per atom in nine of ten, but about one magnetic run in fifty ended in another state."}}, "run_times": {"relaxation_and_ground_state": ["The learned potential PET-MAD, first guess at the structure, which DFT may not use (15 atoms): 13 s on 4 vCPUs (AMD EPYC).", "r²SCAN+rVV10 single point, 2 runs (15 atoms, 18 k-points): 12 s and 22 s (spin-polarised) on 4 vCPUs (Intel Xeon).", "r²SCAN+rVV10 relaxation (15 atoms, 18 k-points, 7 steps): 32 s on 4 vCPUs (Intel Xeon).", "r²SCAN+rVV10 relaxation (15 atoms, 100 k-points, 2 steps): 16 s on 16 vCPUs (Intel Xeon).", "r²SCAN+rVV10 single point with band energies (15 atoms, 18 k-points, bands at 44 k-points): 11 s on 16 vCPUs (Intel Xeon).", "r²SCAN+rVV10 single point with band energies (15 atoms, 18 k-points, bands at 3 k-points): 16 s on 4 vCPUs (Intel Xeon).", "r²SCAN+rVV10+SOC single point with band energies, 2 runs (15 atoms, 18 k-points): 16 s (bands at 8 k-points) and 17 s (with a search for the band edges over many further k-points) on 16 vCPUs (Intel Xeon).", "Together these used 22 vCPU-minutes."]}}